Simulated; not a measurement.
{"material": "amorphous La₀.₈Hf₀.₂O₁.₆ on GaN", "family": "amorphous insulators on GaN and silicon carbide", "design": {"channel": "GaN", "host": "La", "guest": "Hf", "share": 0.2, "nitrogen": 0}, "what": "one periodic stack of amorphous La₀.₈Hf₀.₂O₁.₆ and GaN(0001), with two interfaces", "formula": "Ga120Hf7La28H18N120O65", "method": "Quenched from the melt with the learned potential PET-MAD, and partly relaxed in r²SCAN with the channel's inner planes held. The barriers use this stack's line-up, HSE06 edges for the channel, and dielectric-dependent PBE0 edges for the vibrating glass. The channel is two mirrored halves, whose backs are capped with hydrogen and face each other across a gap.", "check_against_measurements": {"summary": "Barriers for holes were compared with 18 photoemission values from three groups, mostly of simple oxides on GaN. A change of insulator within one group's values was 0.63 eV off, against 1.03 eV for predicting no change, but among the metal oxides alone it was hardly better than predicting no change. Barriers for electrons failed the same check (1.6 eV off, no better than no change), and oxynitrides, the interface's own dipole and the other properties are unchecked.", "properties": {"barrier for holes": {"bar": "missed, with an error in a change of 0.63 eV, where 0.5 was allowed and predicting no change gives 1.03", "least_change_taken_as_resolved": "0.65 eV"}}, "failed": {"barrier for electrons": "an error in a change of 1.63 eV, against a bar of 0.50 and 1.60 for predicting no change"}}, "known_limit": "Against 12 measured cases on GaN and SiC, ten of this method's conduction edges were within about 0.8 eV, as often high as low. MgO's was about 3 eV too low, and that of an oxide of Al and Ti 1.5 eV too high. So a change in the barrier for electrons between insulators was no better than predicting none.", "caveats": ["By our own rule, a cell is partly crystallised if its cations' strongest Bragg peak is over half a perfect crystal's. Glassy ones have 0.15 to 0.4 of it, and some lie between.", "The hybrid's gaps of these glasses can miss those of real films by about 2 eV either way. Silica's is 9.9 eV against a measured 8.9 (Afanas'ev and Stesmans, 2000), and MgO's barriers on GaN are 2.3 eV for holes and 0.1 for electrons, against a measured 1.2 and 2.8 (Supardan and colleagues, 2019)."], "against_photoemission": "This very pair wasn't compared. In the check's La₂O₃ on GaN, the barrier for holes is 0.97 eV below one group's measured value. This design may miss by another amount.", "quench_ps": 13.8, "partly_crystallised": false, "strongest_bragg_peak_of_the_cations": 0.375, "barriers_ev": {"electrons": 2.34, "holes": -0.128}, "r2scan_gap_at_one_k_point_ev": 1.697, "largest_force_left_ev_angstrom": 0.289, "structure_from_learned_potential": {"lattice_angstrom": [[9.567, 5.524, 0.0], [-9.567, 5.524, 0.0], [0.0, 0.0, 46.151]], "sites_fractional": [["Ga", 0.0027, 0.5019, 0.6092], ["Ga", 0.1672, 0.8282, 0.608], ["Ga", 0.0046, 0.0009, 0.5979], ["Ga", 0.1548, 0.3234, 0.61], ["Ga", 0.3386, 0.6654, 0.6099], ["Ga", 0.3351, 0.166, 0.6084], ["Ga", 0.5107, 0.4993, 0.6098], ["Ga", 0.6692, 0.832, 0.6093], ["Ga", 0.4952, 0.9949, 0.6079], ["Ga", 0.6694, 0.3328, 0.6093], ["Ga", 0.8334, 0.6618, 0.6078], ["Ga", 0.8333, 0.1653, 0.5974], ["N", 0.1714, 0.6636, 0.5942], ["N", 0.3314, 0.9977, 0.5941], ["N", 0.17, 0.1684, 0.5928], ["N", 0.333, 0.4923, 0.5974], ["N", 0.5034, 0.8324, 0.5943], ["N", 0.5034, 0.3307, 0.5942], ["N", 0.6693, 0.6684, 0.5942], ["N", 0.8346, 0.9979, 0.5928], ["N", 0.6638, 0.1626, 0.5942], ["N", 0.8356, 0.4972, 0.5938], ["N", 0.9998, 0.831, 0.5934], ["N", 0.9992, 0.3337, 0.5927], ["Ga", 0.1679, 0.6661, 0.5521], ["Ga", 0.3326, 0.9997, 0.5519], ["Ga", 0.1703, 0.1701, 0.5504], ["Ga", 0.3342, 0.4996, 0.5533], ["Ga", 0.4997, 0.8326, 0.5521], ["Ga", 0.5007, 0.3337, 0.5521], ["Ga", 0.6665, 0.6663, 0.552], ["Ga", 0.8312, 0.9972, 0.5492], ["Ga", 0.663, 0.1666, 0.5507], ["Ga", 0.8337, 0.4991, 0.5519], ["Ga", 1.0, 0.83, 0.5505], ["Ga", 0.0032, 0.3369, 0.5504], ["N", 0.0, 0.5, 0.5378], ["N", 0.1667, 0.8333, 0.5378], ["N", 0.0, 0.0, 0.5378], ["N", 0.1667, 0.3333, 0.5378], ["N", 0.3333, 0.6667, 0.5378], ["N", 0.3333, 0.1667, 0.5378], ["N", 0.5, 0.5, 0.5378], ["N", 0.6667, 0.8333, 0.5378], ["N", 0.5, 0.0, 0.5378], ["N", 0.6667, 0.3333, 0.5378], ["N", 0.8333, 0.6667, 0.5378], ["N", 0.8333, 0.1667, 0.5378], ["Ga", 0.0, 0.5, 0.4954], ["Ga", 0.1667, 0.8333, 0.4954], ["Ga", 0.0, 0.0, 0.4954], ["Ga", 0.1667, 0.3333, 0.4954], ["Ga", 0.3333, 0.6667, 0.4954], ["Ga", 0.3333, 0.1667, 0.4954], ["Ga", 0.5, 0.5, 0.4954], ["Ga", 0.6667, 0.8333, 0.4954], ["Ga", 0.5, 0.0, 0.4954], ["Ga", 0.6667, 0.3333, 0.4954], ["Ga", 0.8333, 0.6667, 0.4954], ["Ga", 0.8333, 0.1667, 0.4954], ["N", 0.1667, 0.6667, 0.4815], ["N", 0.3333, 1.0, 0.4815], ["N", 0.1667, 0.1667, 0.4815], ["N", 0.3333, 0.5, 0.4815], ["N", 0.5, 0.8333, 0.4815], ["N", 0.5, 0.3333, 0.4815], ["N", 0.6667, 0.6667, 0.4815], ["N", 0.8333, 1.0, 0.4815], ["N", 0.6667, 0.1667, 0.4815], ["N", 0.8333, 0.5, 0.4815], ["N", 0.0, 0.8333, 0.4815], ["N", 1.0, 0.3333, 0.4815], ["Ga", 0.1667, 0.6667, 0.4391], ["Ga", 0.3333, 1.0, 0.4391], ["Ga", 0.1667, 0.1667, 0.4391], ["Ga", 0.3333, 0.5, 0.4391], ["Ga", 0.5, 0.8333, 0.4391], ["Ga", 0.5, 0.3333, 0.4391], ["Ga", 0.6667, 0.6667, 0.4391], ["Ga", 0.8333, 1.0, 0.4391], ["Ga", 0.6667, 0.1667, 0.4391], ["Ga", 0.8333, 0.5, 0.4391], ["Ga", 0.0, 0.8333, 0.4391], ["Ga", 1.0, 0.3333, 0.4391], ["N", 0.0, 0.5, 0.4253], ["N", 0.1667, 0.8333, 0.4253], ["N", 0.0, 0.0, 0.4253], ["N", 0.1667, 0.3333, 0.4253], ["N", 0.3333, 0.6667, 0.4253], ["N", 0.3333, 0.1667, 0.4253], ["N", 0.5, 0.5, 0.4253], ["N", 0.6667, 0.8333, 0.4253], ["N", 0.5, 0.0, 0.4253], ["N", 0.6667, 0.3333, 0.4253], ["N", 0.8333, 0.6667, 0.4253], ["N", 0.8333, 0.1667, 0.4253], ["Ga", 0.0, 0.5, 0.3829], ["Ga", 0.1667, 0.8333, 0.3829], ["Ga", 0.0, 0.0, 0.3829], ["Ga", 0.1667, 0.3333, 0.3829], ["Ga", 0.3333, 0.6667, 0.3829], ["Ga", 0.3333, 0.1667, 0.3829], ["Ga", 0.5, 0.5, 0.3829], ["Ga", 0.6667, 0.8333, 0.3829], ["Ga", 0.5, 0.0, 0.3829], ["Ga", 0.6667, 0.3333, 0.3829], ["Ga", 0.8333, 0.6667, 0.3829], ["Ga", 0.8333, 0.1667, 0.3829], ["N", 0.1667, 0.6667, 0.369], ["N", 0.3333, 1.0, 0.369], ["N", 0.1667, 0.1667, 0.369], ["N", 0.3333, 0.5, 0.369], ["N", 0.5, 0.8333, 0.369], ["N", 0.5, 0.3333, 0.369], ["N", 0.6667, 0.6667, 0.369], ["N", 0.8333, 1.0, 0.369], ["N", 0.6667, 0.1667, 0.369], ["N", 0.8333, 0.5, 0.369], ["N", 0.0, 0.8333, 0.369], ["N", 1.0, 0.3333, 0.369], ["H", 0.3333, 1.0, 0.3469], ["H", 0.1667, 0.1667, 0.3469], ["H", 0.3333, 0.5, 0.3469], ["H", 0.5, 0.8333, 0.3469], ["H", 0.6667, 0.6667, 0.3469], ["H", 0.6667, 0.1667, 0.3469], ["H", 0.8333, 0.5, 0.3469], ["H", 0.0, 0.8333, 0.3469], ["H", 1.0, 0.3333, 0.3469], ["Ga", 0.9999, 0.4965, 0.9974], ["Ga", 0.1727, 0.8361, 0.9971], ["Ga", 0.9979, 0.0006, 0.0101], ["Ga", 0.1676, 0.3367, 0.002], ["Ga", 0.3341, 0.665, 0.0096], ["Ga", 0.3315, 0.1665, 0.9984], ["Ga", 0.5038, 0.5023, 0.0022], ["Ga", 0.6674, 0.8317, 0.0005], ["Ga", 0.4999, 0.9996, 0.9993], ["Ga", 0.6617, 0.3281, 0.9974], ["Ga", 0.8305, 0.6634, 0.9982], ["Ga", 0.8336, 0.1694, 0.9996], ["N", 0.1651, 0.6663, 0.0129], ["N", 0.333, 0.0012, 0.0134], ["N", 0.1669, 0.1683, 0.0146], ["N", 0.3353, 0.4992, 0.0163], ["N", 0.5016, 0.8334, 0.0147], ["N", 0.4978, 0.331, 0.0136], ["N", 0.6711, 0.6687, 0.0151], ["N", 0.8308, 0.0013, 0.0149], ["N", 0.666, 0.1654, 0.0135], ["N", 0.8328, 0.4975, 0.0118], ["N", 0.0012, 0.832, 0.0126], ["N", 0.0001, 0.3344, 0.0145], ["Ga", 0.1635, 0.6662, 0.0567], ["Ga", 0.3335, 0.0004, 0.0556], ["Ga", 0.1698, 0.1692, 0.0576], ["Ga", 0.334, 0.4983, 0.0583], ["Ga", 0.5024, 0.836, 0.0574], ["Ga", 0.5004, 0.3323, 0.0559], ["Ga", 0.6679, 0.6671, 0.0567], ["Ga", 0.8307, 0.0008, 0.0576], ["Ga", 0.6666, 0.1673, 0.0557], ["Ga", 0.8325, 0.4986, 0.055], ["Ga", 1.0, 0.8299, 0.0567], ["Ga", 0.9994, 0.3337, 0.0563], ["N", 0.0, 0.5, 0.0701], ["N", 0.1667, 0.8333, 0.0701], ["N", 0.0, 0.0, 0.0701], ["N", 0.1667, 0.3333, 0.0701], ["N", 0.3333, 0.6667, 0.0701], ["N", 0.3333, 0.1667, 0.0701], ["N", 0.5, 0.5, 0.0701], ["N", 0.6667, 0.8333, 0.0701], ["N", 0.5, 0.0, 0.0701], ["N", 0.6667, 0.3333, 0.0701], ["N", 0.8333, 0.6667, 0.0701], ["N", 0.8333, 0.1667, 0.0701], ["Ga", 0.0, 0.5, 0.1126], ["Ga", 0.1667, 0.8333, 0.1126], ["Ga", 0.0, 0.0, 0.1126], ["Ga", 0.1667, 0.3333, 0.1126], ["Ga", 0.3333, 0.6667, 0.1126], ["Ga", 0.3333, 0.1667, 0.1126], ["Ga", 0.5, 0.5, 0.1126], ["Ga", 0.6667, 0.8333, 0.1126], ["Ga", 0.5, 0.0, 0.1126], ["Ga", 0.6667, 0.3333, 0.1126], ["Ga", 0.8333, 0.6667, 0.1126], ["Ga", 0.8333, 0.1667, 0.1126], ["N", 0.1667, 0.6667, 0.1264], ["N", 0.3333, 1.0, 0.1264], ["N", 0.1667, 0.1667, 0.1264], ["N", 0.3333, 0.5, 0.1264], ["N", 0.5, 0.8333, 0.1264], ["N", 0.5, 0.3333, 0.1264], ["N", 0.6667, 0.6667, 0.1264], ["N", 0.8333, 1.0, 0.1264], ["N", 0.6667, 0.1667, 0.1264], ["N", 0.8333, 0.5, 0.1264], ["N", 0.0, 0.8333, 0.1264], ["N", 1.0, 0.3333, 0.1264], ["Ga", 0.1667, 0.6667, 0.1688], ["Ga", 0.3333, 1.0, 0.1688], ["Ga", 0.1667, 0.1667, 0.1688], ["Ga", 0.3333, 0.5, 0.1688], ["Ga", 0.5, 0.8333, 0.1688], ["Ga", 0.5, 0.3333, 0.1688], ["Ga", 0.6667, 0.6667, 0.1688], ["Ga", 0.8333, 1.0, 0.1688], ["Ga", 0.6667, 0.1667, 0.1688], ["Ga", 0.8333, 0.5, 0.1688], ["Ga", 0.0, 0.8333, 0.1688], ["Ga", 1.0, 0.3333, 0.1688], ["N", 0.0, 0.5, 0.1827], ["N", 0.1667, 0.8333, 0.1827], ["N", 0.0, 0.0, 0.1827], ["N", 0.1667, 0.3333, 0.1827], ["N", 0.3333, 0.6667, 0.1827], ["N", 0.3333, 0.1667, 0.1827], ["N", 0.5, 0.5, 0.1827], ["N", 0.6667, 0.8333, 0.1827], ["N", 0.5, 0.0, 0.1827], ["N", 0.6667, 0.3333, 0.1827], ["N", 0.8333, 0.6667, 0.1827], ["N", 0.8333, 0.1667, 0.1827], ["Ga", 0.0, 0.5, 0.2251], ["Ga", 0.1667, 0.8333, 0.2251], ["Ga", 0.0, 0.0, 0.2251], ["Ga", 0.1667, 0.3333, 0.2251], ["Ga", 0.3333, 0.6667, 0.2251], ["Ga", 0.3333, 0.1667, 0.2251], ["Ga", 0.5, 0.5, 0.2251], ["Ga", 0.6667, 0.8333, 0.2251], ["Ga", 0.5, 0.0, 0.2251], ["Ga", 0.6667, 0.3333, 0.2251], ["Ga", 0.8333, 0.6667, 0.2251], ["Ga", 0.8333, 0.1667, 0.2251], ["N", 0.1667, 0.6667, 0.239], ["N", 0.3333, 1.0, 0.239], ["N", 0.1667, 0.1667, 0.239], ["N", 0.3333, 0.5, 0.239], ["N", 0.5, 0.8333, 0.239], ["N", 0.5, 0.3333, 0.239], ["N", 0.6667, 0.6667, 0.239], ["N", 0.8333, 1.0, 0.239], ["N", 0.6667, 0.1667, 0.239], ["N", 0.8333, 0.5, 0.239], ["N", 0.0, 0.8333, 0.239], ["N", 1.0, 0.3333, 0.239], ["H", 0.3333, 1.0, 0.2611], ["H", 0.1667, 0.1667, 0.2611], ["H", 0.3333, 0.5, 0.2611], ["H", 0.5, 0.8333, 0.2611], ["H", 0.6667, 0.6667, 0.2611], ["H", 0.6667, 0.1667, 0.2611], ["H", 0.8333, 0.5, 0.2611], ["H", 0.0, 0.8333, 0.2611], ["H", 1.0, 0.3333, 0.2611], ["O", 0.1872, 0.9115, 0.7929], ["O", 0.0083, 0.4835, 0.9576], ["O", 0.0144, 0.4809, 0.648], ["La", 0.7429, 0.0017, 0.9226], ["La", 0.4679, 0.1274, 0.9286], ["O", 0.8658, 0.7516, 0.7971], ["O", 0.5463, 0.3695, 0.7024], ["O", 0.4867, 0.6765, 0.9175], ["O", 0.4461, 0.0715, 0.7382], ["O", 0.9721, 0.2902, 0.7147], ["O", 0.1762, 0.0194, 0.9004], ["O", 0.5121, 0.9621, 0.9053], ["O", 0.3031, 0.1649, 0.9589], ["La", 0.6729, 0.4444, 0.8546], ["O", 0.6383, 0.3085, 0.9579], ["O", 0.1917, 0.3672, 0.9631], ["O", 0.8531, 0.1773, 0.9605], ["O", 0.2729, 0.4971, 0.7068], ["La", 0.5998, 0.9855, 0.7454], ["La", 0.2146, 0.8647, 0.7447], ["O", 0.409, 0.7943, 0.7058], ["La", 0.3252, 0.3777, 0.6713], ["La", 0.8654, 0.2615, 0.6706], ["O", 0.6649, 0.0399, 0.6959], ["O", 0.4902, 0.9762, 0.9605], ["La", 0.355, 0.3711, 0.931], ["O", 0.1115, 0.6829, 0.8331], ["O", 0.5218, 0.8066, 0.8503], ["La", 0.3316, 0.7601, 0.931], ["La", 0.1488, 0.2619, 0.7375], ["La", 0.4081, 0.1121, 0.6856], ["Hf", 0.9207, 0.4183, 0.7368], ["La", 0.4358, 0.5853, 0.8697], ["La", 0.1738, 0.654, 0.6797], ["O", 0.5467, 0.4951, 0.649], ["O", 0.1917, 0.7003, 0.8942], ["O", 0.6328, 0.6251, 0.8459], ["O", 0.5413, 0.2958, 0.8054], ["O", 0.0155, 0.405, 0.7759], ["O", 0.8211, 0.6761, 0.7005], ["O", 0.5941, 0.248, 0.8863], ["La", 0.3536, 0.7981, 0.8172], ["O", 0.8244, 0.6669, 0.9581], ["O", 0.0413, 0.9807, 0.8374], ["La", 0.8328, 0.2112, 0.8024], ["O", 0.4884, 0.9937, 0.648], ["O", 0.0049, 0.9057, 0.7471], ["La", 0.5725, 0.3064, 0.7554], ["O", 0.3014, 0.3075, 0.8482], ["Hf", 0.6606, 0.6748, 0.9343], ["La", 0.5903, 0.0568, 0.8606], ["O", 0.7981, 0.0335, 0.8683], ["O", 0.739, 0.2327, 0.7554], ["O", 0.3208, 0.171, 0.6474], ["La", 0.9946, 0.8567, 0.6738], ["O", 0.8292, 0.4185, 0.6979], ["O", 0.1752, 0.8388, 0.9576], ["O", 0.3589, 0.7702, 0.7656], ["O", 0.8431, 0.4126, 0.8281], ["La", 0.816, 0.4732, 0.9261], ["O", 0.8896, 0.5791, 0.8803], ["O", 0.8415, 0.6565, 0.6468], ["O", 0.6883, 0.3267, 0.6488], ["O", 0.2733, 0.5681, 0.8365], ["O", 0.1008, 0.2744, 0.6477], ["O", 0.0218, 0.2877, 0.8372], ["La", 0.7794, 0.7118, 0.7465], ["O", 0.3361, 0.4689, 0.7625], ["O", 0.1865, 0.4013, 0.9035], ["O", 0.8745, 0.0195, 0.7904], ["Hf", 0.3817, 0.6382, 0.7385], ["O", 0.9013, 0.333, 0.9054], ["La", 0.9587, 0.5971, 0.797], ["Hf", 0.5408, 0.8746, 0.6705], ["O", 0.5881, 0.7464, 0.7412], ["O", 0.6, 0.5029, 0.909], ["Hf", 0.0244, 0.9616, 0.7905], ["La", 0.0441, 0.9439, 0.9389], ["La", 0.2189, 0.3867, 0.8074], ["O", 0.8, 0.5051, 0.7565], ["O", 0.6831, 0.84, 0.9616], ["La", 0.3296, 0.1377, 0.8222], ["O", 0.1847, 0.1689, 0.7847], ["O", 0.1358, 0.804, 0.6464], ["O", 0.8211, 0.8357, 0.9132], ["O", 0.349, 0.9674, 0.8485], ["Hf", 0.0249, 0.3217, 0.9356], ["La", 0.741, 0.8577, 0.8322], ["La", 0.0618, 0.1551, 0.8714], ["O", 0.0877, 0.6155, 0.7315], ["Hf", 0.7096, 0.4906, 0.6755], ["O", 0.6076, 0.0065, 0.8066], ["La", 0.0449, 0.4846, 0.8657], ["La", 0.1054, 0.8263, 0.8683], ["O", 0.0023, 0.13, 0.9228], ["O", 0.6956, 0.8725, 0.6482], ["O", 0.3687, 0.6887, 0.6496], ["O", 0.5085, 0.5273, 0.9635], ["O", 0.1905, 0.8924, 0.6972], ["O", 0.247, 0.1961, 0.7056]]}, "structure_after_r2scan": {"lattice_angstrom": [[9.567, 5.524, 0.0], [-9.567, 5.524, 0.0], [0.0, 0.0, 46.151]], "sites_fractional": [["Ga", 0.0024, 0.502, 0.609], ["Ga", 0.172, 0.8375, 0.6091], ["Ga", 0.0072, 0.0048, 0.5996], ["Ga", 0.1559, 0.3244, 0.6106], ["Ga", 0.3395, 0.6697, 0.6096], ["Ga", 0.3396, 0.1705, 0.6079], ["Ga", 0.5103, 0.5012, 0.6096], ["Ga", 0.6692, 0.8321, 0.6095], ["Ga", 0.5, 0.9987, 0.6083], ["Ga", 0.6712, 0.3356, 0.6097], ["Ga", 0.835, 0.6631, 0.6079], ["Ga", 0.8367, 0.1683, 0.5991], ["N", 0.171, 0.669, 0.5948], ["N", 0.3374, 0.0027, 0.5938], ["N", 0.1724, 0.1703, 0.5927], ["N", 0.3333, 0.4953, 0.5972], ["N", 0.5058, 0.8355, 0.5939], ["N", 0.5071, 0.3352, 0.5938], ["N", 0.6712, 0.6697, 0.5941], ["N", 0.8361, 0.9997, 0.5931], ["N", 0.6677, 0.1662, 0.5941], ["N", 0.8367, 0.4994, 0.5935], ["N", 0.0017, 0.8341, 0.5938], ["N", 0.0018, 0.3358, 0.5925], ["Ga", 0.1678, 0.6671, 0.5527], ["Ga", 0.3336, 0.0002, 0.5521], ["Ga", 0.1701, 0.1699, 0.5508], ["Ga", 0.3339, 0.4997, 0.5537], ["Ga", 0.5001, 0.8333, 0.5522], ["Ga", 0.5015, 0.3343, 0.5522], ["Ga", 0.6668, 0.6665, 0.5522], ["Ga", 0.8316, 0.9976, 0.55], ["Ga", 0.6638, 0.1669, 0.5513], ["Ga", 0.8338, 0.4993, 0.5521], ["Ga", 0.0002, 0.8307, 0.5512], ["Ga", 0.0031, 0.3367, 0.5507], ["N", 0.0, 0.5, 0.5378], ["N", 0.1667, 0.8333, 0.5378], ["N", 0.0, 0.0, 0.5378], ["N", 0.1667, 0.3333, 0.5378], ["N", 0.3333, 0.6667, 0.5378], ["N", 0.3333, 0.1667, 0.5378], ["N", 0.5, 0.5, 0.5378], ["N", 0.6667, 0.8333, 0.5378], ["N", 0.5, 0.0, 0.5378], ["N", 0.6667, 0.3333, 0.5378], ["N", 0.8333, 0.6667, 0.5378], ["N", 0.8333, 0.1667, 0.5378], ["Ga", 0.0, 0.5, 0.4954], ["Ga", 0.1667, 0.8333, 0.4954], ["Ga", 0.0, 0.0, 0.4954], ["Ga", 0.1667, 0.3333, 0.4954], ["Ga", 0.3333, 0.6667, 0.4954], ["Ga", 0.3333, 0.1667, 0.4954], ["Ga", 0.5, 0.5, 0.4954], ["Ga", 0.6667, 0.8333, 0.4954], ["Ga", 0.5, 0.0, 0.4954], ["Ga", 0.6667, 0.3333, 0.4954], ["Ga", 0.8333, 0.6667, 0.4954], ["Ga", 0.8333, 0.1667, 0.4954], ["N", 0.1667, 0.6667, 0.4815], ["N", 0.3333, 1.0, 0.4815], ["N", 0.1667, 0.1667, 0.4815], ["N", 0.3333, 0.5, 0.4815], ["N", 0.5, 0.8333, 0.4815], ["N", 0.5, 0.3333, 0.4815], ["N", 0.6667, 0.6667, 0.4815], ["N", 0.8333, 1.0, 0.4815], ["N", 0.6667, 0.1667, 0.4815], ["N", 0.8333, 0.5, 0.4815], ["N", 0.0, 0.8333, 0.4815], ["N", 1.0, 0.3333, 0.4815], ["Ga", 0.1667, 0.6667, 0.4391], ["Ga", 0.3333, 1.0, 0.4391], ["Ga", 0.1667, 0.1667, 0.4391], ["Ga", 0.3333, 0.5, 0.4391], ["Ga", 0.5, 0.8333, 0.4391], ["Ga", 0.5, 0.3333, 0.4391], ["Ga", 0.6667, 0.6667, 0.4391], ["Ga", 0.8333, 1.0, 0.4391], ["Ga", 0.6667, 0.1667, 0.4391], ["Ga", 0.8333, 0.5, 0.4391], ["Ga", 0.0, 0.8333, 0.4391], ["Ga", 1.0, 0.3333, 0.4391], ["N", 0.0, 0.5, 0.4253], ["N", 0.1667, 0.8333, 0.4253], ["N", 0.0, 0.0, 0.4253], ["N", 0.1667, 0.3333, 0.4253], ["N", 0.3333, 0.6667, 0.4253], ["N", 0.3333, 0.1667, 0.4253], ["N", 0.5, 0.5, 0.4253], ["N", 0.6667, 0.8333, 0.4253], ["N", 0.5, 0.0, 0.4253], ["N", 0.6667, 0.3333, 0.4253], ["N", 0.8333, 0.6667, 0.4253], ["N", 0.8333, 0.1667, 0.4253], ["Ga", 0.0, 0.5, 0.3829], ["Ga", 0.1667, 0.8333, 0.3829], ["Ga", 0.0, 0.0, 0.3829], ["Ga", 0.1667, 0.3333, 0.3829], ["Ga", 0.3333, 0.6667, 0.3829], ["Ga", 0.3333, 0.1667, 0.3829], ["Ga", 0.5, 0.5, 0.3829], ["Ga", 0.6667, 0.8333, 0.3829], ["Ga", 0.5, 0.0, 0.3829], ["Ga", 0.6667, 0.3333, 0.3829], ["Ga", 0.8333, 0.6667, 0.3829], ["Ga", 0.8333, 0.1667, 0.3829], ["N", 0.1667, 0.6667, 0.369], ["N", 0.3333, 1.0, 0.369], ["N", 0.1667, 0.1667, 0.369], ["N", 0.3333, 0.5, 0.369], ["N", 0.5, 0.8333, 0.369], ["N", 0.5, 0.3333, 0.369], ["N", 0.6667, 0.6667, 0.369], ["N", 0.8333, 1.0, 0.369], ["N", 0.6667, 0.1667, 0.369], ["N", 0.8333, 0.5, 0.369], ["N", 0.0, 0.8333, 0.369], ["N", 1.0, 0.3333, 0.369], ["H", 0.3333, 1.0, 0.3469], ["H", 0.1667, 0.1667, 0.3469], ["H", 0.3333, 0.5, 0.3469], ["H", 0.5, 0.8333, 0.3469], ["H", 0.6667, 0.6667, 0.3469], ["H", 0.6667, 0.1667, 0.3469], ["H", 0.8333, 0.5, 0.3469], ["H", 0.0, 0.8333, 0.3469], ["H", 1.0, 0.3333, 0.3469], ["Ga", 0.9976, 0.497, 0.9972], ["Ga", 0.1724, 0.8385, 0.9964], ["Ga", 0.9963, 0.0011, 0.0097], ["Ga", 0.1651, 0.3367, 0.0022], ["Ga", 0.3339, 0.6654, 0.0084], ["Ga", 0.3289, 0.1678, 0.9991], ["Ga", 0.5018, 0.5044, 0.0012], ["Ga", 0.6696, 0.8332, 0.0001], ["Ga", 0.5006, 0.9989, 0.9985], ["Ga", 0.6565, 0.3263, 0.9977], ["Ga", 0.8273, 0.662, 0.9972], ["Ga", 0.8321, 0.1707, 0.9993], ["N", 0.1651, 0.6678, 0.0126], ["N", 0.3339, 0.0024, 0.0132], ["N", 0.1644, 0.1688, 0.0154], ["N", 0.3337, 0.4997, 0.0163], ["N", 0.5024, 0.8328, 0.0144], ["N", 0.4951, 0.3335, 0.0139], ["N", 0.6699, 0.6684, 0.0149], ["N", 0.8307, 0.0037, 0.0153], ["N", 0.664, 0.1653, 0.0137], ["N", 0.83, 0.4968, 0.0119], ["N", 0.9994, 0.8318, 0.0122], ["N", 0.9982, 0.3356, 0.0147], ["Ga", 0.1637, 0.6663, 0.0561], ["Ga", 0.3339, 0.0006, 0.0552], ["Ga", 0.1692, 0.169, 0.0575], ["Ga", 0.3341, 0.4987, 0.0579], ["Ga", 0.5023, 0.8357, 0.0569], ["Ga", 0.5001, 0.3332, 0.0557], ["Ga", 0.6677, 0.6668, 0.0562], ["Ga", 0.8307, 0.0011, 0.0574], ["Ga", 0.6662, 0.1671, 0.0555], ["Ga", 0.832, 0.4986, 0.0546], ["Ga", 0.9995, 0.8297, 0.056], ["Ga", 0.9989, 0.3337, 0.0561], ["N", 0.0, 0.5, 0.0701], ["N", 0.1667, 0.8333, 0.0701], ["N", 0.0, 0.0, 0.0701], ["N", 0.1667, 0.3333, 0.0701], ["N", 0.3333, 0.6667, 0.0701], ["N", 0.3333, 0.1667, 0.0701], ["N", 0.5, 0.5, 0.0701], ["N", 0.6667, 0.8333, 0.0701], ["N", 0.5, 0.0, 0.0701], ["N", 0.6667, 0.3333, 0.0701], ["N", 0.8333, 0.6667, 0.0701], ["N", 0.8333, 0.1667, 0.0701], ["Ga", 0.0, 0.5, 0.1126], ["Ga", 0.1667, 0.8333, 0.1126], ["Ga", 0.0, 0.0, 0.1126], ["Ga", 0.1667, 0.3333, 0.1126], ["Ga", 0.3333, 0.6667, 0.1126], ["Ga", 0.3333, 0.1667, 0.1126], ["Ga", 0.5, 0.5, 0.1126], ["Ga", 0.6667, 0.8333, 0.1126], ["Ga", 0.5, 0.0, 0.1126], ["Ga", 0.6667, 0.3333, 0.1126], ["Ga", 0.8333, 0.6667, 0.1126], ["Ga", 0.8333, 0.1667, 0.1126], ["N", 0.1667, 0.6667, 0.1264], ["N", 0.3333, 1.0, 0.1264], ["N", 0.1667, 0.1667, 0.1264], ["N", 0.3333, 0.5, 0.1264], ["N", 0.5, 0.8333, 0.1264], ["N", 0.5, 0.3333, 0.1264], ["N", 0.6667, 0.6667, 0.1264], ["N", 0.8333, 1.0, 0.1264], ["N", 0.6667, 0.1667, 0.1264], ["N", 0.8333, 0.5, 0.1264], ["N", 0.0, 0.8333, 0.1264], ["N", 1.0, 0.3333, 0.1264], ["Ga", 0.1667, 0.6667, 0.1688], ["Ga", 0.3333, 1.0, 0.1688], ["Ga", 0.1667, 0.1667, 0.1688], ["Ga", 0.3333, 0.5, 0.1688], ["Ga", 0.5, 0.8333, 0.1688], ["Ga", 0.5, 0.3333, 0.1688], ["Ga", 0.6667, 0.6667, 0.1688], ["Ga", 0.8333, 1.0, 0.1688], ["Ga", 0.6667, 0.1667, 0.1688], ["Ga", 0.8333, 0.5, 0.1688], ["Ga", 0.0, 0.8333, 0.1688], ["Ga", 1.0, 0.3333, 0.1688], ["N", 0.0, 0.5, 0.1827], ["N", 0.1667, 0.8333, 0.1827], ["N", 0.0, 0.0, 0.1827], ["N", 0.1667, 0.3333, 0.1827], ["N", 0.3333, 0.6667, 0.1827], ["N", 0.3333, 0.1667, 0.1827], ["N", 0.5, 0.5, 0.1827], ["N", 0.6667, 0.8333, 0.1827], ["N", 0.5, 0.0, 0.1827], ["N", 0.6667, 0.3333, 0.1827], ["N", 0.8333, 0.6667, 0.1827], ["N", 0.8333, 0.1667, 0.1827], ["Ga", 0.0, 0.5, 0.2251], ["Ga", 0.1667, 0.8333, 0.2251], ["Ga", 0.0, 0.0, 0.2251], ["Ga", 0.1667, 0.3333, 0.2251], ["Ga", 0.3333, 0.6667, 0.2251], ["Ga", 0.3333, 0.1667, 0.2251], ["Ga", 0.5, 0.5, 0.2251], ["Ga", 0.6667, 0.8333, 0.2251], ["Ga", 0.5, 0.0, 0.2251], ["Ga", 0.6667, 0.3333, 0.2251], ["Ga", 0.8333, 0.6667, 0.2251], ["Ga", 0.8333, 0.1667, 0.2251], ["N", 0.1667, 0.6667, 0.239], ["N", 0.3333, 1.0, 0.239], ["N", 0.1667, 0.1667, 0.239], ["N", 0.3333, 0.5, 0.239], ["N", 0.5, 0.8333, 0.239], ["N", 0.5, 0.3333, 0.239], ["N", 0.6667, 0.6667, 0.239], ["N", 0.8333, 1.0, 0.239], ["N", 0.6667, 0.1667, 0.239], ["N", 0.8333, 0.5, 0.239], ["N", 0.0, 0.8333, 0.239], ["N", 1.0, 0.3333, 0.239], ["H", 0.3333, 1.0, 0.2611], ["H", 0.1667, 0.1667, 0.2611], ["H", 0.3333, 0.5, 0.2611], ["H", 0.5, 0.8333, 0.2611], ["H", 0.6667, 0.6667, 0.2611], ["H", 0.6667, 0.1667, 0.2611], ["H", 0.8333, 0.5, 0.2611], ["H", 0.0, 0.8333, 0.2611], ["H", 1.0, 0.3333, 0.2611], ["O", 0.1616, 0.9277, 0.7922], ["O", 0.0025, 0.4863, 0.9576], ["O", 0.0135, 0.4801, 0.6473], ["La", 0.7163, 0.9952, 0.9229], ["La", 0.4354, 0.1064, 0.9295], ["O", 0.8337, 0.7563, 0.7959], ["O", 0.5361, 0.3796, 0.7012], ["O", 0.509, 0.7199, 0.9177], ["O", 0.4184, 0.0672, 0.7361], ["O", 0.9708, 0.2999, 0.7175], ["O", 0.1767, 0.0261, 0.9028], ["O", 0.4814, 0.9545, 0.9045], ["O", 0.2866, 0.1626, 0.9607], ["La", 0.6373, 0.4392, 0.8604], ["O", 0.6155, 0.2981, 0.9592], ["O", 0.1842, 0.3683, 0.9638], ["O", 0.8451, 0.1811, 0.9604], ["O", 0.28, 0.5263, 0.6989], ["La", 0.5725, 0.9776, 0.7448], ["La", 0.1918, 0.8577, 0.7469], ["O", 0.3964, 0.8229, 0.7039], ["La", 0.3289, 0.3766, 0.6733], ["La", 0.8569, 0.2663, 0.6738], ["O", 0.6777, 0.0316, 0.6969], ["O", 0.4942, 0.9671, 0.9602], ["La", 0.3451, 0.3646, 0.9313], ["O", 0.0742, 0.6854, 0.8317], ["O", 0.504, 0.8164, 0.8484], ["La", 0.3088, 0.7468, 0.9303], ["La", 0.1154, 0.2227, 0.7371], ["La", 0.3535, 0.0635, 0.6835], ["Hf", 0.9242, 0.4342, 0.7392], ["La", 0.4115, 0.5991, 0.8705], ["La", 0.1667, 0.6584, 0.6778], ["O", 0.5487, 0.5025, 0.6482], ["O", 0.1794, 0.7016, 0.8927], ["O", 0.6041, 0.6195, 0.8477], ["O", 0.5203, 0.3261, 0.7969], ["O", 0.9828, 0.4304, 0.7813], ["O", 0.7885, 0.6811, 0.6994], ["O", 0.579, 0.2503, 0.8929], ["La", 0.3263, 0.8057, 0.817], ["O", 0.8143, 0.6561, 0.9575], ["O", 0.0022, 0.9708, 0.8395], ["La", 0.8031, 0.209, 0.8025], ["O", 0.507, 0.0068, 0.6482], ["O", 0.969, 0.9381, 0.7474], ["La", 0.5676, 0.3108, 0.7492], ["O", 0.2822, 0.3063, 0.8468], ["Hf", 0.658, 0.6788, 0.9331], ["La", 0.5716, 0.0631, 0.8606], ["O", 0.7744, 0.0368, 0.8712], ["O", 0.7324, 0.2388, 0.7534], ["O", 0.3347, 0.1868, 0.6464], ["La", 0.9615, 0.8562, 0.6742], ["O", 0.8309, 0.4349, 0.6991], ["O", 0.1774, 0.8457, 0.9571], ["O", 0.347, 0.7837, 0.766], ["O", 0.7892, 0.3805, 0.8338], ["La", 0.7935, 0.4536, 0.9269], ["O", 0.86, 0.5721, 0.8823], ["O", 0.8516, 0.6571, 0.6467], ["O", 0.6965, 0.3366, 0.6486], ["O", 0.2497, 0.5764, 0.8371], ["O", 0.0955, 0.2643, 0.6472], ["O", 0.0018, 0.2904, 0.8371], ["La", 0.7505, 0.7238, 0.7461], ["O", 0.2761, 0.4548, 0.7583], ["O", 0.1918, 0.4202, 0.9059], ["O", 0.8317, 0.01, 0.7948], ["Hf", 0.3341, 0.6302, 0.7364], ["O", 0.8976, 0.3347, 0.9053], ["La", 0.8848, 0.5736, 0.8025], ["Hf", 0.5419, 0.8766, 0.6713], ["O", 0.5478, 0.7374, 0.7399], ["O", 0.5744, 0.503, 0.9085], ["Hf", 0.9927, 0.9651, 0.7917], ["La", 0.0287, 0.9462, 0.9386], ["La", 0.1966, 0.3967, 0.8067], ["O", 0.8088, 0.5311, 0.754], ["O", 0.7126, 0.8495, 0.9623], ["La", 0.325, 0.1536, 0.8169], ["O", 0.1465, 0.1734, 0.7867], ["O", 0.1669, 0.8543, 0.6478], ["O", 0.8187, 0.8348, 0.9111], ["O", 0.3245, 0.98, 0.848], ["Hf", 0.0195, 0.3239, 0.9356], ["La", 0.7294, 0.8545, 0.8367], ["La", 0.0456, 0.1606, 0.8704], ["O", 0.1188, 0.6102, 0.7308], ["Hf", 0.7024, 0.4934, 0.6755], ["O", 0.5632, 0.0375, 0.8076], ["La", 0.0186, 0.4862, 0.8646], ["La", 0.0929, 0.8379, 0.8678], ["O", 0.9973, 0.136, 0.9225], ["O", 0.6953, 0.8659, 0.6482], ["O", 0.3692, 0.7043, 0.6483], ["O", 0.4994, 0.5367, 0.9629], ["O", 0.133, 0.8623, 0.7007], ["O", 0.2281, 0.1769, 0.7037]]}, "definitions": "The barrier for holes is the channel's valence edge less the insulator's, and that for electrons is the insulator's conduction edge less the channel's. By our own rule, the glass's valence edge passes over one filled level for every 20 anions, which in oxides usually puts it 0.2 to 0.7 eV under the highest, and with nitrogen can put it further. Its conduction edge passes over up to as many empty levels that are spread over fewer than ten atoms.", "run_times": ["r²SCAN and HSE06 on the channel's crystal (4 atoms): 11 s on 16 vCPUs (Intel Xeon).", "melt, quench and vibrations of the glass with PET-MAD, 6 runs (91 atoms): 1,328 to 1,493 s each on 4 vCPUs (AMD EPYC).", "r²SCAN relaxation of the glass in the DFT code, 6 runs (91 atoms): 168 to 348 s each on 16 vCPUs (AMD EPYC, Intel Xeon).", "levels of the glass in the DFT code, once with HSE06 and twice with dielectric-dependent PBE0, 6 runs (91 atoms): 283 to 843 s each on 16 vCPUs (AMD EPYC, Intel Xeon).", "melt and quench of the insulator on the channel with PET-MAD, 10 runs (268 atoms): 1,113 to 5,757 s each on 16 vCPUs (AMD EPYC).", "r²SCAN relaxation of the stack in the DFT code, 10 runs (358 atoms): 402 to 1,560 s each on 16 vCPUs (Intel Xeon)."]}